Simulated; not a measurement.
{"series": "the reactions of one O vacancy (at O160, a vacancy of O) in a stack of amorphous HfO₂ on monolayer MoS₂, by the reagent", "what_changes": "the reagent", "about": "These values are gathered from the members' own records, and the series may have further members that aren't given here. A pair of members is compared in the methods that have both. The methods disagree on it if two put it in opposite orders, each by more than any stated margin, and it's otherwise too close to tell if one is within that margin. Signs are counted likewise. A percentage is null where the mean size is within the margin. Agreement between methods doesn't show that they're right.", "quantities": [{"quantity": "the barrier from the start, in eV", "methods_and_checks": ["Plane-wave PAW DFT, with waves that fade out about a cutoff of 510 eV and end at 561, the one k-point (¼, ¼, ¼) and 0.01 eV of Gaussian smearing. A learned potential proposed each route, and r²SCAN and HSE06 each relaxed its ends and its elastic band, unless a member's note says otherwise. The other hybrids are single points on HSE06's path, and the other functionals on r²SCAN's. Each member has its own lowest route, so the partner atoms can differ, as well as what the series changes. A route has a start and an end. Each is this route's own local minimum, with the reactants or the products side by side, and their lowest form can lie well under it. In this stack r²SCAN has rVV10 and HSE06 has D3(BJ), and the others have no dispersion. Against 10 measured activation energies of H₂'s reaction with dangling bonds and of the H's loss, with zero-point terms, HSE06 was 0.35 eV off on average (16% of their size). That missed our marks, but beat predicting no change between like cases. The others' mean misses were: HISS 0.36 eV (17%), r²SCAN 0.39 eV (18%). At the Si and Ge of a channel, its barriers counted from H₂ in the gas were on average 0.33 eV too low (21%), and its energies to free an H atom 0.48 eV too high (18%). Some of the measured barriers count from H₂ dissolved in the oxide, which could move that first error by 0.1 eV (6%) either way. Those are all in Si, SiGe, SiC or SiO₂, and no other material's, passivant's or step's energy was checked."], "members": [{"member": "H that leaves", "note": "The step is H in the O vacancy → the vacancy + H on a nearby anion, in a cell of charge +1. In HSE06 and r²SCAN an atom over 5 Å away moves by over 0.4 Å between the ends, so the energies may include a change in the stack itself. In r²SCAN the end lies under 0.03 eV below the top, and so is hardly a minimum. The two paths differ in whether Hf73–O141, Hf52–O143 and Hf89–O166 change, so some of the functionals' spread may come from that."}, {"member": "a proton that strips its H", "note": "The step is H in the O vacancy + H on a nearby anion → the vacancy + H₂, in a cell of charge +2. In HSE06 and r²SCAN an atom over 5 Å away moves by over 0.4 Å between the ends, so the energies may include a change in the stack itself. In r²SCAN another route's start, with the reactants placed otherwise, lies 0.52 eV under this one's, so the barrier from there is that much higher. The two paths differ in whether Hf52–O143 changes, so some of the functionals' spread may come from that.", "HSE06": 1.19, "HISS": 1.27, "r²SCAN": 1.08}]}, {"quantity": "the reverse barrier, in eV", "methods_and_checks": ["Plane-wave PAW DFT, with waves that fade out about a cutoff of 510 eV and end at 561, the one k-point (¼, ¼, ¼) and 0.01 eV of Gaussian smearing. A learned potential proposed each route, and r²SCAN and HSE06 each relaxed its ends and its elastic band, unless a member's note says otherwise. The other hybrids are single points on HSE06's path, and the other functionals on r²SCAN's. Each member has its own lowest route, so the partner atoms can differ, as well as what the series changes. A route has a start and an end. Each is this route's own local minimum, with the reactants or the products side by side, and their lowest form can lie well under it. In this stack r²SCAN has rVV10 and HSE06 has D3(BJ), and the others have no dispersion. Against 10 measured activation energies of H₂'s reaction with dangling bonds and of the H's loss, with zero-point terms, HSE06 was 0.35 eV off on average (16% of their size). That missed our marks, but beat predicting no change between like cases. The others' mean misses were: HISS 0.36 eV (17%), r²SCAN 0.39 eV (18%). At the Si and Ge of a channel, its barriers counted from H₂ in the gas were on average 0.33 eV too low (21%), and its energies to free an H atom 0.48 eV too high (18%). Some of the measured barriers count from H₂ dissolved in the oxide, which could move that first error by 0.1 eV (6%) either way. Those are all in Si, SiGe, SiC or SiO₂, and no other material's, passivant's or step's energy was checked."], "members": [{"member": "H that leaves", "note": "The step is H in the O vacancy → the vacancy + H on a nearby anion, in a cell of charge +1. In HSE06 and r²SCAN an atom over 5 Å away moves by over 0.4 Å between the ends, so the energies may include a change in the stack itself. In r²SCAN the end lies under 0.03 eV below the top, and so is hardly a minimum. The two paths differ in whether Hf73–O141, Hf52–O143 and Hf89–O166 change, so some of the functionals' spread may come from that.", "HSE06": 0.14, "HISS": 0.28, "r²SCAN": 0.01}, {"member": "a proton that strips its H", "note": "The step is H in the O vacancy + H on a nearby anion → the vacancy + H₂, in a cell of charge +2. In HSE06 and r²SCAN an atom over 5 Å away moves by over 0.4 Å between the ends, so the energies may include a change in the stack itself. In r²SCAN another route's start, with the reactants placed otherwise, lies 0.52 eV under this one's, so the barrier from there is that much higher. The two paths differ in whether Hf52–O143 changes, so some of the functionals' spread may come from that.", "HSE06": 1.23, "HISS": 1.27, "r²SCAN": 1.12}], "agreement": {"margin": 0.05, "all methods": {"on_each_member's_sign": {"agree": 1, "disagree": 0, "too_close_to_tell": 1}, "on_each_pair's_order": {"agree": 1, "disagree": 0}}, "HISS against HSE06": {"on_each_member's_sign": {"agree": 2, "disagree": 0}, "on_each_pair's_order": {"agree": 1, "disagree": 0}, "mean_difference": 0.09, "mean_absolute_difference_as_percent_of_the_mean_size": 13.1, "mean_absolute_difference_in_changes_between_members_as_percent_of_their_mean_size": 9.2}, "r²SCAN against HSE06": {"on_each_member's_sign": {"agree": 1, "disagree": 0, "too_close_to_tell": 1}, "on_each_pair's_order": {"agree": 1, "disagree": 0}, "mean_difference": -0.12, "mean_absolute_difference_as_percent_of_the_mean_size": 17.5, "mean_absolute_difference_in_changes_between_members_as_percent_of_their_mean_size": 1.8}}}, {"quantity": "the reaction energy, in eV", "methods_and_checks": ["Plane-wave PAW DFT, with waves that fade out about a cutoff of 510 eV and end at 561, the one k-point (¼, ¼, ¼) and 0.01 eV of Gaussian smearing. A learned potential proposed each route, and r²SCAN and HSE06 each relaxed its ends and its elastic band, unless a member's note says otherwise. The other hybrids are single points on HSE06's path, and the other functionals on r²SCAN's. Each member has its own lowest route, so the partner atoms can differ, as well as what the series changes. A route has a start and an end. Each is this route's own local minimum, with the reactants or the products side by side, and their lowest form can lie well under it. In this stack r²SCAN has rVV10 and HSE06 has D3(BJ), and the others have no dispersion. Against 10 measured activation energies of H₂'s reaction with dangling bonds and of the H's loss, with zero-point terms, HSE06 was 0.35 eV off on average (16% of their size). That missed our marks, but beat predicting no change between like cases. The others' mean misses were: HISS 0.36 eV (17%), r²SCAN 0.39 eV (18%). At the Si and Ge of a channel, its barriers counted from H₂ in the gas were on average 0.33 eV too low (21%), and its energies to free an H atom 0.48 eV too high (18%). Some of the measured barriers count from H₂ dissolved in the oxide, which could move that first error by 0.1 eV (6%) either way. Those are all in Si, SiGe, SiC or SiO₂, and no other material's, passivant's or step's energy was checked."], "members": [{"member": "H that leaves", "note": "The step is H in the O vacancy → the vacancy + H on a nearby anion, in a cell of charge +1. In HSE06 and r²SCAN an atom over 5 Å away moves by over 0.4 Å between the ends, so the energies may include a change in the stack itself. In r²SCAN the end lies under 0.03 eV below the top, and so is hardly a minimum. The two paths differ in whether Hf73–O141, Hf52–O143 and Hf89–O166 change, so some of the functionals' spread may come from that."}, {"member": "a proton that strips its H", "note": "The step is H in the O vacancy + H on a nearby anion → the vacancy + H₂, in a cell of charge +2. In HSE06 and r²SCAN an atom over 5 Å away moves by over 0.4 Å between the ends, so the energies may include a change in the stack itself. In r²SCAN another route's start, with the reactants placed otherwise, lies 0.52 eV under this one's, so the barrier from there is that much higher. The two paths differ in whether Hf52–O143 changes, so some of the functionals' spread may come from that.", "HSE06": -0.04, "HISS": 0.0, "r²SCAN": -0.04}]}]}